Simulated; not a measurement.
{"formula": "LiSrAl3N4", "space_group": "P-1", "property": "relaxed structure and ground state", "method": {"name": "r²SCAN0", "program": "dft", "in_general": "The crystal is relaxed with density functional theory in a plane-wave PAW code, using r²SCAN0, a hybrid of r²SCAN with a quarter of exact exchange, with spin. DFT starts from a learned potential's guess (PET-MAD or PET-OMat) where that lies near the starting structure, and from the starting structure too where the guess goes far. A few collinear magnetic orders are tried wherever a moment survives, and the relaxation keeps the starting symmetry unless such an order lowers it. All this is at 0 K, for perfectly ordered crystals, without zero-point energy, spin–orbit coupling, a Hubbard U or long-range dispersion forces. Here r²SCAN relaxes each crystal first and searches its magnetic orders. r²SCAN0 then relaxes it again on a coarser k-mesh, and its energy is corrected to the usual mesh by the change that r²SCAN shows between the two. In HSE06, where we tested it, that leaves an error of about 2 meV per atom in an insulator, and up to 20 in a metal. Where both functionals give a crystal no moments and a gap of over 0.15 eV, and r²SCAN shows that the coarser mesh displaces its structure, that is corrected in the same way."}, "structure": {"cell": {"a": 5.807, "b": 7.434, "c": 9.866, "alpha": 83.62, "beta": 76.83, "gamma": 79.59}, "sites": [["Li", "2i", 0.032, 0.1744, 0.3876], ["Li", "2i", 0.2905, 0.3201, 0.8552], ["Sr", "2i", 0.4765, 0.1158, 0.1282], ["Sr", "2i", 0.4958, 0.3659, 0.3727], ["Al", "2i", 0.0309, 0.9391, 0.1244], ["Al", "2i", 0.0523, 0.4544, 0.6232], ["Al", "2i", 0.0633, 0.7036, 0.8669], ["Al", "2i", 0.3217, 0.0569, 0.6002], ["Al", "2i", 0.3253, 0.5595, 0.1019], ["Al", "2i", 0.3321, 0.7915, 0.3526], ["N", "2i", 0.1145, 0.417, 0.2202], ["N", "2i", 0.1261, 0.145, 0.9957], ["N", "2i", 0.1506, 0.6325, 0.4717], ["N", "2i", 0.1587, 0.9094, 0.7387], ["N", "2i", 0.3015, 0.7907, 0.1676], ["N", "2i", 0.3306, 0.2951, 0.644], ["N", "2i", 0.3375, 0.0228, 0.4118], ["N", "2i", 0.3484, 0.5685, 0.9077]], "relaxed_in": "r²SCAN0", "starting_structure": "a calculated one from the Materials Project", "before_relaxation": {"space_group": "P-1", "cell": {"a": 5.885, "b": 7.531, "c": 9.998, "alpha": 83.58, "beta": 76.82, "gamma": 79.55}, "sites": [["Li", "2i", 0.0327, 0.1745, 0.3875], ["Li", "2i", 0.2906, 0.3201, 0.8559], ["Sr", "2i", 0.4762, 0.1165, 0.1283], ["Sr", "2i", 0.4975, 0.3653, 0.3737], ["Al", "2i", 0.0309, 0.9382, 0.1246], ["Al", "2i", 0.052, 0.4543, 0.6234], ["Al", "2i", 0.0642, 0.7037, 0.867], ["Al", "2i", 0.3211, 0.0572, 0.6], ["Al", "2i", 0.3244, 0.559, 0.1023], ["Al", "2i", 0.3319, 0.7915, 0.3521], ["N", "2i", 0.1137, 0.4163, 0.2202], ["N", "2i", 0.1263, 0.1449, 0.9961], ["N", "2i", 0.1512, 0.6319, 0.4711], ["N", "2i", 0.1591, 0.9097, 0.7389], ["N", "2i", 0.302, 0.7906, 0.1673], ["N", "2i", 0.3308, 0.2953, 0.644], ["N", "2i", 0.338, 0.0226, 0.4116], ["N", "2i", 0.3492, 0.5691, 0.9077]]}}, "values": {"volume_Å3_per_atom": 11.3, "density_g_per_cm3": 3.78, "formation_energy_eV_per_atom": -1.403, "band_gap_eV": 5.18, "least_direct_gap_eV": 5.47, "magnetic_order": "none"}, "notes_on_the_results": {"notes": ["Relaxed LiSrAl₃N₄: space group P-1, 36 atoms in the primitive cell, 11.30 Å³ per atom, 3.78 g/cm³", "Neighbours: Li1 and Li2 have 4 N (3 at 1.97 to 2.08 and 1 at 2.33 to 2.35 Å) [LiN₄, with angles of 88 to 122°]. Sr1 and Sr2 have 8 N at 2.62 to 2.97 Å [SrN₈ cube; more N from 3.52 Å]. Al1 and Al4 have 4 N at 1.85 to 1.95 Å and 2 Al at 2.60 to 2.63 Å [AlN₄, with angles of 94 to 119°]. Al2, Al3, Al5 and Al6 have 4 N at 1.86 to 1.96 Å and 1 Al at 2.61 to 2.63 Å [AlN₄, with angles of 93 to 119°]. N1 and N5 have 3 Al at 1.86 to 1.88 Å, 1 Li at 2.33 to 2.35 Å and 2 Sr at 2.74 to 2.97 Å. N2, N3, N4, N6, N7 and N8 have 3 Al at 1.85 to 1.96 Å, 1 Li at 1.97 to 2.08 Å and 2 Sr at 2.62 to 2.86 Å. The shortest Li–Al distance is 2.68 Å, Sr–Al 3.07 Å, Sr–Sr 3.15 Å, Li–Sr 3.20 Å and Li–Li 3.24 Å.", "Formation energy: −1.403 eV per atom, from bcc Li (space group Im-3m), fcc Sr (space group Fm-3m, ferromagnetic in the lowest state that our search found in r²SCAN0, unlike the real metal), fcc Al (space group Fm-3m) and N₂ molecules.", "Magnetism: no moments.", "r²SCAN had relaxed the crystal to 11.48 Å³ per atom.", "Band gap (r²SCAN0): 5.18 eV, indirect, from a point near k = (0.13, 0.33, 0.5) to the zone-boundary point k = (0.5, 0.5, 0.5). The least direct gap is 5.47 eV, at a point near k = (0.22, 0.39, 0.54). On this structure r²SCAN's gap is 3.46 eV, and its least direct gap is 3.66 eV. Here k is in the reciprocal axes of the conventional cell."]}, "run_times": {"this_calculation": ["The learned potential PET-MAD, first guess at the structure, which DFT may not use (36 atoms): 16 s on 4 vCPUs (AMD EPYC).", "r²SCAN single point, 2 runs (36 atoms): 12 s (12 k-points) and 25 s (24 k-points, spin-polarised) on 4 vCPUs (Intel Xeon).", "r²SCAN single point, 2 runs (36 atoms): 23 s (100 k-points) and 31 s (108 k-points) on 16 vCPUs.", "r²SCAN relaxation (36 atoms, 24 k-points, 5 steps): 12 s on 16 vCPUs (AMD EPYC).", "r²SCAN0 relaxation (36 atoms, 12 k-points, 5 steps): 38 s on 16 vCPUs (AMD EPYC).", "r²SCAN single point with band energies, 3 runs (36 atoms, 30 k-points): from 8 s (bands at 30 k-points) to 33 s (bands at 118 k-points) on 16 vCPUs (AMD EPYC), summing to 52 s.", "r²SCAN0 single point with band energies (36 atoms, 18 k-points, bands at 3 k-points): 25 s on 16 vCPUs (AMD EPYC).", "Together these used 52 vCPU-minutes."]}}